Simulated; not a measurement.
{"material": "amorphous Si₀.₈Zr₀.₂O₂ on GaN", "family": "amorphous insulators on GaN and silicon carbide", "design": {"channel": "GaN", "host": "Si", "guest": "Zr", "share": 0.2, "nitrogen": 0}, "what": "band alignment of amorphous Si₀.₈Zr₀.₂O₂ on GaN(0001)", "method": "The line-up is the mean of 10 stacks in r²SCAN, and the insulator's edges are the median of 6 vibrating cells in dielectric-dependent PBE0. All were quenched with the learned potential PET-MAD. The channel's edges are HSE06's, with spin–orbit coupling. The code is our DFT code, but for the channel's lattice and spin–orbit shift and the permittivity, which are VASP's. The interfaces are abrupt, with no interlayer. A stack has a gap if r²SCAN gives it over 0.3 eV at its one k-point. The others are averaged in, and the barriers are unsound if they are the majority. The optical permittivity is from r²SCAN in VASP.", "check_against_measurements": {"summary": "Barriers for holes were compared with 18 photoemission values from three groups, mostly of simple oxides on GaN. A change of insulator within one group's values was 0.63 eV off, against 1.03 eV for predicting no change, but among the metal oxides alone it was hardly better than predicting no change. Barriers for electrons failed the same check (1.6 eV off, no better than no change), and oxynitrides, the interface's own dipole and the other properties are unchecked.", "properties": {"barrier for holes": {"bar": "missed, with an error in a change of 0.63 eV, where 0.5 was allowed and predicting no change gives 1.03", "least_change_taken_as_resolved": "0.65 eV"}}, "failed": {"barrier for electrons": "an error in a change of 1.63 eV, against a bar of 0.50 and 1.60 for predicting no change"}}, "known_limit": "Against 12 measured cases on GaN and SiC, ten of this method's conduction edges were within about 0.8 eV, as often high as low. MgO's was about 3 eV too low, and that of an oxide of Al and Ti 1.5 eV too high. So a change in the barrier for electrons between insulators was no better than predicting none.", "caveats": ["By our own rule, a cell is partly crystallised if its cations' strongest Bragg peak is over half a perfect crystal's. Glassy ones have 0.15 to 0.4 of it, and some lie between.", "The hybrid's gaps of these glasses can miss those of real films by about 2 eV either way. Silica's is 9.9 eV against a measured 8.9 (Afanas'ev and Stesmans, 2000), and MgO's barriers on GaN are 2.3 eV for holes and 0.1 for electrons, against a measured 1.2 and 2.8 (Supardan and colleagues, 2019)."], "against_photoemission": "This very pair wasn't compared. In the check's SiO₂ on GaN, the barrier for holes is within 0.1 eV of the median of 2 series of measurements (whose values span 1.2 eV). This design may miss by another amount.", "percent_of_stacks_with_a_gap": 100.0, "channel_gap_ev": 3.154, "values": {"electron_barrier_ev": 3.5, "hole_barrier_ev": 2.327, "insulator_gap_ev": 8.981, "density_g_cm3": 2.627, "optical_permittivity": 2.398}, "standard_errors_of_sampling": {"electron_barrier_ev": 0.165, "hole_barrier_ev": 0.165, "insulator_gap_ev": 0.105, "density_g_cm3": 0.036, "optical_permittivity": 0.027}, "partly_crystallised_but_counted_with_the_rest": {"stacks": "0 of 10", "cells_of_the_glass": "0 of 6"}, "definitions": "The barrier for holes is the channel's valence edge less the insulator's, and that for electrons is the insulator's conduction edge less the channel's. By our own rule, the glass's valence edge passes over one filled level for every 20 anions, which in oxides usually puts it 0.2 to 0.7 eV under the highest, and with nitrogen can put it further. Its conduction edge passes over up to as many empty levels that are spread over fewer than ten atoms.", "run_times": ["r²SCAN and HSE06 on the channel's crystal in our DFT code (4 atoms): 11 s on 16 vCPUs (Intel Xeon).", "melt, quench and vibrations of the glass with PET-MAD, 6 runs (105 atoms): 2,096 to 2,919 s each on 4 vCPUs (AMD EPYC).", "r²SCAN relaxation of the glass in our DFT code, 6 runs (105 atoms): 147 to 298 s each on 16 vCPUs (AMD EPYC, Intel Xeon).", "levels of the glass in our DFT code, once with HSE06 and twice with dielectric-dependent PBE0, 6 runs (105 atoms): 172 to 448 s each on 16 vCPUs (AMD EPYC, Intel Xeon).", "melt and quench of the insulator on the channel with PET-MAD, 10 runs (297 atoms): 1,049 to 2,333 s each on 16 vCPUs (AMD EPYC, Intel Xeon).", "r²SCAN relaxation of the stack in our DFT code, 10 runs (387 atoms): 386 to 606 s each on 16 vCPUs (AMD EPYC, Intel Xeon)."]}